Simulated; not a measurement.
{"formula": "La2Ti2O7", "space_group": "Cmc2_1", "property": "elastic stiffness", "method": {"name": "r²SCAN, from the stresses under strains of about 1% with the atoms relaxed, at 0 K", "program": "dft", "known_error": "In our tests of r²SCAN on semiconductors and insulators without moments, the bulk modulus was typically 6% from the measured one (167 crystals), and the shear modulus 4%, mostly too high (57)."}, "notes": ["The constants are the independent ones, in Voigt's notation, with x along a and y in the plane of a and b.", "The first three moduli are a polycrystal's, as Hill's means of Reuss's and Voigt's bounds, and they give the sound speeds and the Debye temperature. The hydrostatic bulk modulus is a single crystal's, in the limit of zero pressure. The minimum conductivity is Cahill's estimate of what vibrations alone would carry in the same solid fully disordered, at high temperature, and isn't the crystal's.", "An elastically stable crystal can still have unstable vibrations.", "The remaining notes are on the crystal's structure and ground state.", "A real form can lie above another if it is made at high pressure or temperature. DFT can also misrank two forms, as r²SCAN puts rutile above anatase, and hcp Co above bcc.", "In a wide-gap oxide of Ti, V, Nb, Ta, Mo or W, the gap in r²SCAN is typically 0 to 15% below the measured edge of absorption, by our tests."], "caution": "The crystal's structure or ground state is in some doubt; see the notes after the results.", "values": {"bulk_modulus_GPa": 141, "shear_modulus_GPa": 71.0, "young_modulus_GPa": 182, "poisson_ratio": 0.28, "elastically_stable": true, "elastic_constants_GPa": {"C11": 323, "C12": 95.3, "C13": 154, "C22": 217, "C23": 60.3, "C33": 193, "C44": 46.2, "C55": 120, "C66": 75.5}, "density_g_per_cm3": 5.78, "hydrostatic_bulk_modulus_GPa": 132, "bulk_modulus_bounds_GPa": [132, 150], "shear_modulus_bounds_GPa": [65.4, 76.6], "universal_anisotropy_index": 0.99, "bulk_over_shear_modulus": 1.99, "young_moduli_along_x_y_z_GPa": [188, 187, 118], "linear_compressibilities_along_x_y_z_per_TPa": [0.19, 3.42, 3.96], "longitudinal_sound_speed_km_per_s": 6.39, "transverse_sound_speed_km_per_s": 3.51, "mean_sound_speed_km_per_s": 3.91, "debye_temperature_K": 499, "minimum_lattice_thermal_conductivity_W_per_m_K": 1.4}, "measured": ["Measured on La2Ti2O7 (P21): density 5.6 g/cm³.", "Measured on La2Ti2O7 (monoclinic layered perovskite, P21): density 5.78 g/cm³ (theoretical density from unit cell)."], "structure": {"cell": {"a": 3.907, "b": 25.594, "c": 5.584}, "sites": [["La", "4a", 0, 0.0524, 0], ["La", "4a", 0, 0.2021, 0.4176], ["Ti", "4a", 0, 0.337, 0.4587], ["Ti", "4a", 0, 0.4391, 0.9979], ["O", "4a", 0, 0.0497, 0.5283], ["O", "4a", 0, 0.1535, 1.0007], ["O", "4a", 0, 0.2805, 0.6738], ["O", "4a", 0, 0.2977, 0.194], ["O", "4a", 0, 0.3829, 0.8102], ["O", "4a", 0, 0.4077, 0.3177], ["O", "4a", 0, 0.4889, 0.7384]], "relaxed_in": "r²SCAN", "starting_structure": "a calculated one from the Materials Project"}, "ground_state": {"method": "r²SCAN", "program": "dft", "energy_above_hull_meV_per_atom": 6, "magnetic_order": "none"}, "notes_on_the_results": {"notes": ["The remaining notes are on the crystal's structure and ground state.", "The crystal lies 6 meV per atom above another structure of this formula, a measured one (COD 1001022) in space group P2_1."]}, "run_times": {"this_property": ["r²SCAN relaxation in a fixed cell for the elastic constants, 7 runs (22 atoms, 80 k-points): from 82 s (12 steps) to 3.0 min (13 steps) on 16 vCPUs (AMD EPYC), summing to 12 min."]}}